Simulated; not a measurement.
{"series": "Capture at the levels of C_Si–Zn_Si in silicon", "what_changes": "the charge", "about": "These values are gathered from the members' own records, and the series may have further members that aren't given here. A pair of members is compared in the methods that have both. The methods disagree on it if two put it in opposite orders, each by more than any stated margin, and it's otherwise too close to tell if one is within that margin. Signs are counted likewise. A percentage is null where the mean size is within the margin. Agreement between methods doesn't show that they're right.", "quantities": [{"quantity": "the level above the valence band, in eV", "methods_and_checks": ["DFT, in supercells of 120 to 224 sites, with the screened hybrid HSE06, r²SCAN with 1/ε∞ of exact exchange (DD-r²SCAN), the middle-range hybrid HISS and plain r²SCAN. Each has its own band edges and its own curves, along the line between the two charges' minima. A small v is a vacancy. HSE06's levels passed their lab check, missing 55 measured ones, mostly in Si, Ge and GaN, by 0.13 eV on average (10% of the gap), while HISS's and r²SCAN's failed it. HSE06's differences within a host missed by 0.14 eV, nearly their own mean size, its only three in oxides were about 0.4 eV too shallow, and no gate oxide or silicon nitride was checked."], "members": [{"member": "(0/-1)", "note": "Its own record has further notes.", "HSE06": 0.35, "DD-r²SCAN": 0.33, "r²SCAN": 0.17}, {"member": "(-1/-2)", "note": "Its own record has further notes.", "HSE06": 0.67, "DD-r²SCAN": 0.66, "HISS": 0.86, "r²SCAN": 0.48}]}, {"quantity": "the mean of the two charges' relaxation energies, in eV", "methods_and_checks": ["DFT, in supercells of 120 to 224 sites, with the screened hybrid HSE06, r²SCAN with 1/ε∞ of exact exchange (DD-r²SCAN), the middle-range hybrid HISS and plain r²SCAN. Each has its own band edges and its own curves, along the line between the two charges' minima. A small v is a vacancy. These missed their lab check: 20 in HSE06, mostly in GaN, were too large by 0.17 eV on average (53% of their mean), as an offset and not a factor, though changes within a host were good to 28%."], "members": [{"member": "(0/-1)", "note": "Its own record has further notes. r²SCAN's rests on an extended curve.", "HSE06": 0.15, "DD-r²SCAN": 0.14, "HISS": 0.2, "r²SCAN": 0.07}, {"member": "(-1/-2)", "note": "Its own record has further notes.", "HSE06": 0.16, "DD-r²SCAN": 0.14, "HISS": 0.22, "r²SCAN": 0.08}], "agreement": {"margin": 0.03, "all methods": {"on_each_member's_sign": {"disagree": 0}, "on_each_pair's_order": {"agree": 0, "disagree": 0}}, "DD-r²SCAN against HSE06": {"on_each_member's_sign": {"disagree": 0}, "on_each_pair's_order": {"agree": 0, "disagree": 0}, "mean_difference": -0.015, "mean_absolute_difference_as_percent_of_the_mean_size": 9.7, "mean_absolute_difference_in_changes_between_members_as_percent_of_their_mean_size": null}, "HISS against HSE06": {"on_each_member's_sign": {"disagree": 0}, "on_each_pair's_order": {"agree": 0, "disagree": 0}, "mean_difference": 0.055, "mean_absolute_difference_as_percent_of_the_mean_size": 35.5, "mean_absolute_difference_in_changes_between_members_as_percent_of_their_mean_size": null}, "r²SCAN against HSE06": {"on_each_member's_sign": {"disagree": 0}, "on_each_pair's_order": {"agree": 0, "disagree": 0}, "mean_difference": -0.08, "mean_absolute_difference_as_percent_of_the_mean_size": 51.6, "mean_absolute_difference_in_changes_between_members_as_percent_of_their_mean_size": null}}}, {"quantity": "the classical barrier to capturing an electron, in eV, where the level is in the gap and the curves give one under 2.5", "methods_and_checks": ["DFT, in supercells of 120 to 224 sites, with the screened hybrid HSE06, r²SCAN with 1/ε∞ of exact exchange (DD-r²SCAN), the middle-range hybrid HISS and plain r²SCAN. Each has its own band edges and its own curves, along the line between the two charges' minima. A small v is a vacancy. These missed their lab check: half of 16 in HSE06 were 0.12 to 2.3 eV where the measured activation energy is under 0.09, so a high one doesn't show that the real capture is slow."], "members": [{"member": "(0/-1)", "note": "Its own record has further notes. HSE06's, DD-r²SCAN's, HISS's and r²SCAN's rest on an extended curve."}, {"member": "(-1/-2)", "note": "Its own record has further notes.", "HSE06": 0.12, "DD-r²SCAN": 0.15, "HISS": 0.1, "r²SCAN": 0.07}]}, {"quantity": "the classical barrier to capturing a hole, in eV, where the level is in the gap and the curves give one under 2.5", "methods_and_checks": ["DFT, in supercells of 120 to 224 sites, with the screened hybrid HSE06, r²SCAN with 1/ε∞ of exact exchange (DD-r²SCAN), the middle-range hybrid HISS and plain r²SCAN. Each has its own band edges and its own curves, along the line between the two charges' minima. A small v is a vacancy. These missed their lab check: half of 16 in HSE06 were 0.12 to 2.3 eV where the measured activation energy is under 0.09, so a high one doesn't show that the real capture is slow."], "members": [{"member": "(0/-1)", "note": "Its own record has further notes. HSE06's, DD-r²SCAN's, HISS's and r²SCAN's rest on an extended curve.", "HSE06": 0.1, "DD-r²SCAN": 0.13, "HISS": 0.17, "r²SCAN": 0.08}, {"member": "(-1/-2)", "note": "Its own record has further notes. HSE06's is 0.6 to 1.4, by where the extension begins. DD-r²SCAN's and HISS's rest on an extended curve. In HSE06 the range of the hole's barrier includes an extension from a point at which two orbitals seem to mix, which tends to be too high."}]}]}